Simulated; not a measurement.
{"formula": "BaAm2Si2S8", "space_group": "Cc", "property": "orbital make-up of the electronic states", "method": {"name": "r²SCAN, with Löwdin's projections of the states", "program": "our DFT code", "known_error": "In our tests on 61 crystals, our DFT code and VASP agreed within 0.05 eV on a centre and 1 point on a share nine times in ten, but another choice of orbitals often changes a share by 10 to 60% of itself, and typically moves a centre by 0.1 eV, or by 0.3 for an early metal's d and 0.7 for a metal's p."}, "notes": ["Our DFT code projects the states on free atoms' orbitals, made orthogonal by Löwdin's method, and our own script averages over energy, so counts and shares are approximate.", "A shell's centre is the mean energy of the middle 80% of its filled states, over all its element's atoms, and its marks are the means around their 10% and 90% points. Its count includes its share of the bonds, so a formally empty shell has one too.", "Energies are from the valence-band top, and states are counted down to −12 eV, or −17 for Ba 5p, Am 6d, Si 3p and S 3p. A shell may have gaps between its marks, so its centre is a mean and needn't be a level. Weight in a distant band can pull a mark far out, and the centre too.", "In reality the 5f states of Am are much changed by spin–orbit coupling and by correlation, which are left out, so their figures are only a rough guide.", "The shares of the highest filled and the lowest empty state are means over any states that are degenerate with them. Those within 0.3 eV can differ, since a flatter band nearby can outweigh that state.", "The rest of the states lies in shells that aren't named, such as most elements' outer s, or in no orbital, as between the atoms. Most metals' empty p shells aren't projected on, so their neighbours' counts and shares take in part of that weight.", "The empty d shell of Ba is projected on for the shares, and not for the counts.", "The d shells of Ba and Am are wide enough to take in part of the neighbours' states, so their weight in the filled states can be too high.", "These states are calculated without spin–orbit coupling, which would split Ba 5p.", "The remaining notes are on the crystal's structure and ground state.", "Nearly all the compounds of Am from which the hull is built are copies of like elements' compounds, so a missing competing phase is likelier than usual.", "A partly filled 5f shell has several states in r²SCAN, and a calculation can end in one that is up to 0.1 eV per atom above the lowest, with another gap and another ranking of the magnetic orders. In our tests against measurement, r²SCAN bound trivalent americium too weakly, by about 0.8 eV for each Am atom, and tetravalent by 0.4. So it can make americium divalent where it really isn't.", "The ground state's moments on americium are the spins alone, without the orbital moments that spin–orbit coupling brings. In trivalent americium, the usual kind, the orbital moment cancels the spin, so americium may really have no moment.", "r²SCAN puts the filled 5f levels of americium too high and the empty ones too low, so the real gap may be much wider than r²SCAN's.", "r²SCAN can choose the wrong magnetic order, or give one to a crystal that really has none."], "structure": {"cell": {"a": 15.538, "b": 9.305, "c": 10.174, "beta": 118.55}, "sites": [["Ba", "4a", 0, 0.0753, 0], ["Am", "4a", 0.1714, 0.449, 0.4805], ["Am", "4a", 0.3257, 0.1011, 0.9847], ["Si", "4a", 0.0867, 0.2701, 0.7171], ["Si", "4a", 0.2605, 0.2388, 0.2615], ["S", "4a", 0.0049, 0.4004, 0.7872], ["S", "4a", 0.0087, 0.2735, 0.4789], ["S", "4a", 0.1097, 0.0662, 0.8185], ["S", "4a", 0.1219, 0.3361, 0.182], ["S", "4a", 0.2328, 0.3486, 0.7939], ["S", "4a", 0.2617, 0.025, 0.1915], ["S", "4a", 0.326, 0.2381, 0.4988], ["S", "4a", 0.3313, 0.3624, 0.1621]], "relaxed_in": "r²SCAN", "starting_structure": "a guess, made by putting other elements into another crystal's structure, with its cell estimated from like compounds, by learned potentials and a fit to DFT's volumes"}, "values": {"filled_shells": {"Ba 5p": {"electrons_per_atom": 6.0, "centre_eV": -12.04, "lower_mark_eV": -12.9, "upper_mark_eV": -11.4}, "Am 6d": {"electrons_per_atom": 1.8, "centre_eV": null, "lower_mark_eV": null, "upper_mark_eV": -1.0}, "Am 5f": {"electrons_per_atom": 6.3, "centre_eV": -0.81, "lower_mark_eV": -1.7, "upper_mark_eV": -0.2}, "Si 3p": {"electrons_per_atom": 2.2, "centre_eV": null, "lower_mark_eV": null, "upper_mark_eV": -3.2}, "S 3p": {"electrons_per_atom": 4.7, "centre_eV": -2.26, "lower_mark_eV": -4.8, "upper_mark_eV": -0.6}}, "shares_within_0.3_eV_of_the_valence_band_top_percent": {"Am 5f": 54, "S 3p": 40, "Am 6d": 2, "Ba 5d": 1, "the rest": 2}, "shares_within_0.3_eV_of_the_conduction_band_bottom_percent": {"Am 5f": 76, "S 3p": 18, "Am 6d": 4, "the rest": 2}, "shares_of_the_highest_filled_state_percent": {"S 3p": 54, "Am 5f": 40, "Am 6d": 2, "Ba 5d": 1, "the rest": 3}, "shares_of_the_lowest_empty_state_percent": {"Am 5f": 89, "S 3p": 7, "Am 6d": 2, "the rest": 2}, "other_spins_edge_below_the_valence_band_top_eV": 0.29, "other_spins_edge_above_the_conduction_band_bottom_eV": 2.85, "top_and_bottom_have_opposite_spins": false}, "ground_state": {"method": "r²SCAN", "program": "our DFT code", "energy_above_hull_meV_per_atom": 16, "magnetic_order": "ferromagnetic"}, "notes_on_the_results": {"notes": ["Part of Am 6d lies far down, among the s bands, which pull its lower mark down to −12.8 eV, and can pull its centre too, which comes out at −4.67 eV, so neither is given as a value.", "Part of Si 3p lies far down, among the s bands, which pull its lower mark down to −12.6 eV, and can pull its centre too, which comes out at −6.74 eV, so neither is given as a value.", "The highest energy at which Ba 5p holds most of the states is −11.32 eV, and the next band begins 4.50 eV above that."]}, "run_times": {"this_property": ["Our DFT code, r²SCAN single point with density of states, 2 runs (26 atoms, 4×4×4 k-mesh, 448-point k-mesh for the density of states, spin-polarised): 5.9 to 18 min each on 16 vCPUs.", "Of these, the runs added for the analysis of the shells (methods run: r²SCAN) used 4.8 vCPU-hours.", "Of these, the runs added for the analysis of the band edges (methods run: r²SCAN) used 94 vCPU-minutes.", "A calculation may also rest on runs that weren't added for it."]}}